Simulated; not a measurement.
{"molecule": "TiCl3(O2CH)", "what": "How trichloro(formato)titanium ionises, takes up an electron and breaks into ions, in the gas", "formula": "CHCl3O2Ti", "ligands": {"O2CH": "formato"}, "about": "Each species is calculated as one molecule in vacuum, in its lowest form found. Molecules are chosen to fill series, and some have never been made.", "series": ["The ions of MCl3(O2CH), in the gas", "The ions of TiCl3X, in the gas", "Ions by the loss of Cl from MCl3(O2CH), in the gas", "Ions by the loss of Cl from TiCl3X, in the gas", "Ions by the loss of O2CH from MCl3(O2CH), in the gas", "Ions by the loss of X from TiCl3X, in the gas"], "method": {"program": "PySCF 2.15.1, with density fitting. Our own code converges most of its orbitals, by direct minimisation, moves the atoms, and does some of its sums in a faster order.", "structures": "Relaxed in ωB97X-D3(BJ) and def2-TZVP (def2-SVP on C and H past 12 atoms), with core potentials beyond Kr, and with diffuse s and p functions for an anion. Differences of its forces gave the harmonic vibrations. Hirshfeld's charges and spins rest on spherical, spin-restricted Hartree–Fock atoms in their ground configurations, with fractional fillings.", "search": "A neutral's shapes, conformers and spins were searched with the learned potential OrbMol-v2, and then with DFT. Each ion was relaxed in its likely spins, first in def2-SVP, from the neutral's structure, from forms that the potential proposed and, with up to 8 atoms, from stretched and bent ones. It's the lowest form that any start reached, even if its bonds changed. Other isomers weren't searched for, and may lie lower. For TiCl3(O2CH)⁺, a low form with other bonds that the search had passed over was then tried in ωB97M-V. Whatever its spin, such a further form is given only if, with the shared terms, it's over 0.05 eV below the first in ωB97M-V, and below it in another functional too.", "energies": "Differences of single points on those structures, with all electrons and scalar relativity (X2C), in x2c-TZVPPall with diffuse s, p and d functions (on H, x2c-TZVPall with a diffuse s). Each electronic state is the lowest found in ωB97X-D3(BJ), and the other methods start from it. Open shells are unrestricted, and so is a singlet where that was found to lower it. The main method is ωB97M-V, whose VV10 term is added after convergence, and B2GP-PLYP is a double hybrid. Each species has the spin that is lowest in ωB97M-V, unless all three other functionals put another lower. PBE0, and r²SCAN more so, tend to spread a hole or an extra electron too widely, which makes such ions too stable. An anion counts only if it holds its electron, in ωB97M-V and at its own structure, since the energy of one that doesn't depends on the basis.", "CCSD(T)": "On BHandHLYP's determinant of the same state, in x2c-QZVPPall with diffuse s to f functions (on H, x2c-TZVPPall with diffuse s and p). The empty orbitals are cut to the natural ones with fillings over about 10⁻⁴, and MP2 adds the rest. The valence is correlated, with the outer core of groups 1 to 12 and the filled d shell of groups 13 and 14. It isn't extrapolated to a complete basis.", "shared_terms": "Every method's value includes the same spin–orbit shift, from two-component X2C with Boettger's screening, in a split-valence basis, with 30% exact and 70% non-collinear Slater exchange, whose spin part is scaled where a transition metal's spin would otherwise change. In tests that scaling itself lowered a state by up to 0.14 eV (2% of an ionisation energy), and which states had it isn't recorded. The shift can also miss much of a degenerate level's lowering, which matters most in small radicals of heavy metals. Adiabatic values and thresholds are for 0 K, with the same unscaled zero-point energies. Vertical ones have none. An affinity is positive where the anion lies below the neutral.", "neutrals_whose_search_was_refined_in_PBE0-D3(BJ)_in_dft": ["TiCl3(O2CH)", "TiCl3", "O2CH"]}, "checks_against_measurements": ["On 24 measured vertical ionisation energies of transition metals' compounds (d⁰ and d¹⁰ halides and oxides, metallocenes and two carbonyls), ωB97M-V is off by a mean of 0.22 eV (2.3%), which passes the limit of 5% that was set beforehand, as do its trends. It had no case like this one, so this counts as unchecked.", "On 23 measured adiabatic ionisation energies of transition metals' compounds (small oxides, carbonyls, Cp compounds and three monofluorides), ωB97M-V is off by a mean of 0.22 eV (2.9%), which passes the limit of 5% that was set beforehand, as do its trends. It had no case like this one, so this counts as unchecked.", "On 36 measured adiabatic electron affinities of transition metals' compounds (mostly oxides and carbonyls, with only two halides), ωB97M-V is off by a mean of 0.20 eV (9.8%), which passes the limit of 12% that was set beforehand, as do its trends. It had no case like this one, so this counts as unchecked.", "On 14 measured vertical detachment energies (two thirds of them of metal halides' closed-shell anions), ωB97M-V is off by a mean of 0.13 eV (2.7%), but that is too few to judge. It gave no value for 1 more. Its mean signed error is -2.0%, and its largest is 0.22 eV. Its differences between related molecules are 17% off, and 5 of the 5 that are clearly not zero have the right sign. The other methods' mean errors are PBE0-D3(BJ) 11.1% on 14, r²SCAN-D4 15.0% on 14, B2GP-PLYP-D3(BJ) 5.4% on 14, CCSD(T) 1.2% on 14.", "On 16 measured thresholds of dissociative ionisation (of halomethanes, three hydrides and three carbonyls), ωB97M-V is off by a mean of 0.25 eV (2.1%), which passes the limit of 3% that was set beforehand, as do its trends. It had no case like this one, so this counts as unchecked.", "Vertical affinities and the other thresholds have no check of their own."], "check_of_the_search": "120 of these molecules, of up to 25 atoms, were drawn at random and calculated again from other starts, with twice the search. Of 63 main-group ones, 59 kept their ionisation energies and adiabatic affinity within 0.05 eV (about 0.5% of an ionisation energy), and in 1 a value changed by over 0.2 eV or only one search found the ion. Of 57 with a transition metal, 54 kept their ionisation energies and adiabatic affinity within 0.05 eV (about 0.5% of an ionisation energy), and in none a value changed by over 0.2 eV or only one search found the ion.", "check_in_a_second_code": "Psi4 1.11 repeated ωB97M-V's single points for 56 small molecules drawn at random, from its own first guess and with no search for the electronic state. Of 99 adiabatic ionisation energies and affinities, 88 agree within 0.02 eV (about 0.2% of an ionisation energy, or 1% of an affinity), and 9 differ by over 0.1 eV. In 8 of those Psi4's total energies are the higher, as they would be if it stopped in a higher state. The median difference is 0.3 meV. ", "doubts": ["Some of these results are doubtful; see the notes after them."], "ionisation": {"vertical_ionisation_energy": {"eV": {"ωB97M-V": 11.41, "PBE0-D3(BJ)": 11.08, "r²SCAN-D4": 10.86, "B2GP-PLYP-D3(BJ)": 11.34, "CCSD(T)": 11.42}, "agreement": "They agree on its sign, and span 0.56 eV (5% of ωB97M-V's).", "of_which_eV": {"spin–orbit": -0.01}}, "adiabatic_ionisation_energy": {"eV": {"ωB97M-V": 10.51, "PBE0-D3(BJ)": 10.35, "r²SCAN-D4": 10.34, "B2GP-PLYP-D3(BJ)": 10.52, "CCSD(T)": 10.61}, "agreement": "They agree on its sign, and span 0.27 eV (3% of ωB97M-V's).", "of_which_eV": {"zero-point": -0.01, "spin–orbit": 0.0}}, "the_ion's_relaxation_from_the_neutral's_structure_in_ωB97M-V_eV": -0.9, "the_orbital_that_is_emptied_in_ωB97M-V": {"percent_on": {"Cl 3p": 99}, "rms_radius_Å": 2.1, "without_that_electron_it_is_a": "doublet"}}, "attachment": {"vertical_electron_affinity": {"eV": {"ωB97M-V": 2.5, "PBE0-D3(BJ)": 2.3, "r²SCAN-D4": 1.93, "B2GP-PLYP-D3(BJ)": 2.11, "CCSD(T)": 2.22}, "agreement": "They agree on its sign, and span 0.57 eV (23% of ωB97M-V's).", "of_which_eV": {"spin–orbit": 0.0}}, "adiabatic_electron_affinity": {"eV": {"ωB97M-V": 3.07, "PBE0-D3(BJ)": 2.8, "r²SCAN-D4": 2.42, "B2GP-PLYP-D3(BJ)": 2.65, "CCSD(T)": 2.7}, "agreement": "They agree on its sign, and span 0.65 eV (21% of ωB97M-V's).", "of_which_eV": {"zero-point": 0.04, "spin–orbit": 0.0}}, "anion's_vertical_detachment_energy": {"eV": {"ωB97M-V": 3.54, "PBE0-D3(BJ)": 3.25, "r²SCAN-D4": 2.76, "B2GP-PLYP-D3(BJ)": 3.05, "CCSD(T)": 3.17}, "agreement": "They agree on its sign, and span 0.78 eV (22% of ωB97M-V's).", "of_which_eV": {"spin–orbit": 0.0}}, "the_ion's_relaxation_from_the_neutral's_structure_in_ωB97M-V_eV": -0.54, "the_extra_electron's_orbital_in_the_relaxed_anion_in_ωB97M-V": {"percent_on": {"Ti 3d": 75, "Cl 3p": 15, "beyond the free atoms' filled and partly filled shells": 8}, "rms_radius_Å": 1.3, "without_that_electron_it_is_a": "singlet"}}, "breaking": {"a_threshold_is": "The least energy that an electron has to bring, for two parts at rest in their lowest forms. An ion can appear later than that, since no barrier or rate of breaking is calculated, and attachment happens only at the molecule's resonances, which aren't calculated either. A negative threshold means that the step gives out energy. To break a bond into neutrals or an ion pair, an electron usually has to excite the molecule first, which can take several eV more than the energy given. Only the breaks that are listed were calculated, and another, such as one within a ligand or the loss of H2 or HX, may need less.", "breaks": [{"parts": [{"species": "TiCl2(O2CH)", "name": "dichloro(formato)titanium", "spins": {"TiCl2(O2CH)": "doublet", "TiCl2(O2CH)⁺": "singlet", "TiCl2(O2CH)⁻": "triplet"}, "in_ωB97M-V_eV": {"adiabatic ionisation energy": 8.49, "adiabatic electron affinity": 1.67}}, {"species": "Cl", "name": "chlorine atom", "spins": {"Cl": "doublet", "Cl⁺": "triplet", "Cl⁻": "singlet"}, "in_ωB97M-V_eV": {"adiabatic ionisation energy": 12.99, "adiabatic electron affinity": 3.59}}], "thresholds": [{"bond dissociation energy at 0 K": "TiCl3(O2CH) → TiCl2(O2CH) + Cl", "eV": {"ωB97M-V": 3.01, "PBE0-D3(BJ)": 3.2, "r²SCAN-D4": 3.63, "B2GP-PLYP-D3(BJ)": 3.38, "CCSD(T)": 3.35}, "agreement": "They agree on its sign, and span 0.62 eV (21% of ωB97M-V's).", "of_which_eV": {"zero-point": -0.05, "spin–orbit": -0.04}}, {"dissociative ionisation": "e⁻ + TiCl3(O2CH) → TiCl2(O2CH)⁺ + Cl + 2 e⁻", "eV": {"ωB97M-V": 11.5, "PBE0-D3(BJ)": 11.48, "r²SCAN-D4": 11.57, "B2GP-PLYP-D3(BJ)": 11.54, "CCSD(T)": 11.56}, "agreement": "They agree on its sign, and span 0.09 eV (1% of ωB97M-V's).", "of_which_eV": {"zero-point": -0.03, "spin–orbit": -0.04}, "dissociation_energy_of_TiCl3(O2CH)⁺_into_these_in_ωB97M-V_eV": 0.99}, {"dissociative ionisation": "e⁻ + TiCl3(O2CH) → TiCl2(O2CH) + Cl⁺ + 2 e⁻", "eV": {"ωB97M-V": 16.0, "PBE0-D3(BJ)": 16.17, "r²SCAN-D4": 16.66, "B2GP-PLYP-D3(BJ)": 16.27, "CCSD(T)": 16.25}, "agreement": "They agree on its sign, and span 0.66 eV (4% of ωB97M-V's).", "of_which_eV": {"zero-point": -0.05, "spin–orbit": -0.01}, "dissociation_energy_of_TiCl3(O2CH)⁺_into_these_in_ωB97M-V_eV": 5.48}, {"dissociative attachment": "e⁻ + TiCl3(O2CH) → TiCl2(O2CH)⁻ + Cl", "eV": {"ωB97M-V": 1.33, "PBE0-D3(BJ)": 1.67, "r²SCAN-D4": 2.29, "B2GP-PLYP-D3(BJ)": 1.84, "CCSD(T)": 1.92}, "agreement": "They agree on its sign, and span 0.96 eV (72% of ωB97M-V's).", "of_which_eV": {"zero-point": -0.09, "spin–orbit": -0.04}, "dissociation_energy_of_TiCl3(O2CH)⁻_into_these_in_ωB97M-V_eV": 4.41}, {"dissociative attachment": "e⁻ + TiCl3(O2CH) → TiCl2(O2CH) + Cl⁻", "eV": {"ωB97M-V": -0.58, "PBE0-D3(BJ)": -0.32, "r²SCAN-D4": 0.06, "B2GP-PLYP-D3(BJ)": -0.12, "CCSD(T)": -0.17}, "agreement": "They disagree on its sign, and span 0.64 eV (110% of ωB97M-V's).", "of_which_eV": {"zero-point": -0.05, "spin–orbit": 0.0}, "dissociation_energy_of_TiCl3(O2CH)⁻_into_these_in_ωB97M-V_eV": 2.5}, {"ion pair": "e⁻ + TiCl3(O2CH) → TiCl2(O2CH)⁺ + Cl⁻ + e⁻", "eV": {"ωB97M-V": 7.91, "PBE0-D3(BJ)": 7.97, "r²SCAN-D4": 8.0, "B2GP-PLYP-D3(BJ)": 8.03, "CCSD(T)": 8.04}, "agreement": "They agree on its sign, and span 0.13 eV (2% of ωB97M-V's).", "of_which_eV": {"zero-point": -0.03, "spin–orbit": 0.0}}]}, {"parts": [{"species": "TiCl3", "name": "titanium trichloride", "spins": {"TiCl3": "doublet", "TiCl3⁺": "singlet", "TiCl3⁻": "triplet"}, "in_ωB97M-V_eV": {"adiabatic ionisation energy": 9.18, "adiabatic electron affinity": 2.18}}, {"species": "O2CH", "name": "the neutral radical of the formato ligand", "spins": {"O2CH": "doublet", "O2CH⁺": "singlet", "O2CH⁻": "singlet"}, "in_ωB97M-V_eV": {"adiabatic ionisation energy, to O2CH⁺ (rearranged)": 7.45, "adiabatic electron affinity": 3.5}, "notes": ["O2CH⁺ has 1 stretched or broken C–H bond (1.91 Å) and 1 new O–H contact at a bonding distance (0.99 Å).", "In the search's def2-SVP, the lowest form with the neutral's bonds is a triplet 4.2 eV higher, which may not be a minimum."]}], "thresholds": [{"bond dissociation energy at 0 K": "TiCl3(O2CH) → TiCl3 + O2CH", "eV": {"ωB97M-V": 3.82, "PBE0-D3(BJ)": 3.8, "r²SCAN-D4": 4.02, "B2GP-PLYP-D3(BJ)": 4.3, "CCSD(T)": 4.32}, "agreement": "They agree on its sign, and span 0.52 eV (14% of ωB97M-V's).", "of_which_eV": {"zero-point": -0.18, "spin–orbit": 0.0}}, {"dissociative ionisation": "e⁻ + TiCl3(O2CH) → TiCl3⁺ + O2CH + 2 e⁻", "eV": {"ωB97M-V": 13.0, "PBE0-D3(BJ)": 12.78, "r²SCAN-D4": 12.69, "B2GP-PLYP-D3(BJ)": 13.06, "CCSD(T)": 13.18}, "agreement": "They agree on its sign, and span 0.49 eV (4% of ωB97M-V's).", "of_which_eV": {"zero-point": -0.16, "spin–orbit": 0.0}, "dissociation_energy_of_TiCl3(O2CH)⁺_into_these_in_ωB97M-V_eV": 2.48}, {"dissociative ionisation": "e⁻ + TiCl3(O2CH) → TiCl3 + O2CH⁺ (rearranged) + 2 e⁻", "eV": {"ωB97M-V": 11.26, "PBE0-D3(BJ)": 11.45, "r²SCAN-D4": 11.83, "B2GP-PLYP-D3(BJ)": 11.66, "CCSD(T)": 11.74}, "agreement": "They agree on its sign, and span 0.57 eV (5% of ωB97M-V's).", "of_which_eV": {"zero-point": -0.08, "spin–orbit": 0.0}, "dissociation_energy_of_TiCl3(O2CH)⁺_into_these_in_ωB97M-V_eV": 0.75}, {"dissociative attachment": "e⁻ + TiCl3(O2CH) → TiCl3⁻ + O2CH", "eV": {"ωB97M-V": 1.64, "PBE0-D3(BJ)": 1.76, "r²SCAN-D4": 2.19, "B2GP-PLYP-D3(BJ)": 2.31, "CCSD(T)": 2.37}, "agreement": "They agree on its sign, and span 0.73 eV (45% of ωB97M-V's).", "of_which_eV": {"zero-point": -0.21, "spin–orbit": 0.0}, "dissociation_energy_of_TiCl3(O2CH)⁻_into_these_in_ωB97M-V_eV": 4.71}, {"dissociative attachment": "e⁻ + TiCl3(O2CH) → TiCl3 + O2CH⁻", "eV": {"ωB97M-V": 0.32, "PBE0-D3(BJ)": 0.46, "r²SCAN-D4": 0.82, "B2GP-PLYP-D3(BJ)": 0.69, "CCSD(T)": 0.75}, "agreement": "They agree on its sign, and span 0.50 eV (156% of ωB97M-V's).", "of_which_eV": {"zero-point": -0.12, "spin–orbit": 0.0}, "dissociation_energy_of_TiCl3(O2CH)⁻_into_these_in_ωB97M-V_eV": 3.4}, {"ion pair": "e⁻ + TiCl3(O2CH) → TiCl3⁻ + O2CH⁺ (rearranged) + e⁻", "eV": {"ωB97M-V": 9.08, "PBE0-D3(BJ)": 9.42, "r²SCAN-D4": 9.99, "B2GP-PLYP-D3(BJ)": 9.66, "CCSD(T)": 9.79}, "agreement": "They agree on its sign, and span 0.91 eV (10% of ωB97M-V's).", "of_which_eV": {"zero-point": -0.11, "spin–orbit": 0.0}}]}], "notes": ["In ωB97M-V the lowest dissociative ionisation here is e⁻ + TiCl3(O2CH) → TiCl3 + O2CH⁺ (rearranged) + 2 e⁻, at 11.26 eV. Another is lower in r²SCAN-D4, B2GP-PLYP-D3(BJ) and CCSD(T).", "Of the thresholds given, the lowest whose ion keeps its own bonds is e⁻ + TiCl3(O2CH) → TiCl2(O2CH)⁺ + Cl + 2 e⁻, at 11.50 eV.", "In ωB97M-V the lowest dissociative attachment here is e⁻ + TiCl3(O2CH) → TiCl2(O2CH) + Cl⁻, at -0.58 eV. It's the lowest in the other methods too."]}, "structures": [{"species": "TiCl3(O2CH)", "spin": "singlet", "in_ωB97X-D3(BJ)": {"parts": [{"part": "Ti", "count": 1, "Hirshfeld_charge_e": 0.48}, {"part": "Cl", "count": 2, "distances_Å": {"Ti–Cl": 2.162}, "Hirshfeld_charge_e": -0.11}, {"part": "Cl", "count": 1, "distances_Å": {"Ti–Cl": 2.176}, "Hirshfeld_charge_e": -0.13}, {"part": "O2CH", "count": 1, "distances_Å": {"Ti–O": [2.007, 2.142]}, "Hirshfeld_charge_e": -0.13}], "angles_degrees": {"Cl–Ti–Cl": [103, 113], "Cl–Ti–O": [90, 92, 120, 153], "O–Ti–O": [63]}, "zero_point_energy_eV": 0.779, "harmonic_wavenumbers_cm⁻¹": "50 89 127 144 146 157 263 268 397 472 495 525 855 1095 1310 1428 1618 3125", "atoms_Å": "Ti 0.000 0.000 0.000; Cl 0.495 -1.924 -0.853; Cl -0.786 1.387 -1.460; Cl 1.955 0.837 0.462; O -0.524 0.152 1.932; C -1.686 -0.336 1.711; O -1.965 -0.659 0.539; H -2.395 -0.457 2.537"}}, {"species": "TiCl3(O2CH)⁺", "spin": "doublet", "⟨S²⟩_in_ωB97M-V": 0.76, "starts_relaxed": {"by the learned potential": 24, "by DFT": 9}, "in_ωB97X-D3(BJ)": {"parts": [{"part": "Ti", "count": 1, "Hirshfeld_charge_e": 0.61, "Hirshfeld_spin": -0.01}, {"part": "Cl", "count": 1, "distances_Å": {"Ti–Cl": 2.097}, "Hirshfeld_charge_e": 0.05, "Hirshfeld_spin": 0.0}, {"part": "Cl", "count": 2, "distances_Å": {"Ti–Cl": 2.271}, "Hirshfeld_charge_e": 0.13, "Hirshfeld_spin": 0.5}, {"part": "O2CH", "count": 1, "distances_Å": {"Ti–O": [1.964, 1.969]}, "Hirshfeld_charge_e": 0.07, "Hirshfeld_spin": 0.0}], "angles_degrees": {"Cl–Ti–Cl": [70, 112], "Cl–Ti–O": [96, 111, 137], "O–Ti–O": [67]}, "zero_point_energy_eV": 0.774, "harmonic_wavenumbers_cm⁻¹": "53 80 110 119 123 225 279 280 364 391 522 589 866 1095 1282 1417 1514 3172", "atoms_Å": "Ti 0.000 0.000 0.000; Cl -1.802 -0.898 -0.585; Cl -0.251 2.227 0.366; Cl 0.947 1.190 -1.688; O 1.439 -1.337 0.134; C 1.324 -1.293 1.403; O 0.458 -0.470 1.851; H 1.929 -1.918 2.065"}}, {"species": "TiCl3(O2CH)⁻", "spin": "doublet", "⟨S²⟩_in_ωB97M-V": 0.75, "starts_relaxed": {"by the learned potential": 24, "by DFT": 8}, "in_ωB97X-D3(BJ)": {"parts": [{"part": "Ti", "count": 1, "Hirshfeld_charge_e": 0.32, "Hirshfeld_spin": 0.9}, {"part": "Cl", "count": 2, "distances_Å": {"Ti–Cl": 2.292}, "Hirshfeld_charge_e": -0.32, "Hirshfeld_spin": 0.03}, {"part": "Cl", "count": 1, "distances_Å": {"Ti–Cl": 2.302}, "Hirshfeld_charge_e": -0.34, "Hirshfeld_spin": 0.02}, {"part": "O2CH", "count": 1, "distances_Å": {"Ti–O": [2.076, 2.267]}, "Hirshfeld_charge_e": -0.34, "Hirshfeld_spin": 0.03}], "angles_degrees": {"Cl–Ti–Cl": [105, 111], "Cl–Ti–O": [90, 91, 120, 121, 151], "O–Ti–O": [60]}, "zero_point_energy_eV": 0.742, "harmonic_wavenumbers_cm⁻¹": "45 82 103 115 123 140 207 273 330 380 397 417 828 1080 1339 1424 1664 3024", "atoms_Å": "Ti 0.000 0.000 0.000; Cl 0.601 -1.959 -1.027; Cl -0.689 1.546 -1.545; Cl 1.956 0.853 0.862; O -0.837 -0.045 1.900; C -1.946 -0.514 1.481; O -2.123 -0.746 0.275; H -2.742 -0.709 2.219"}}], "notes_on_the_results": {"doubts": ["ωB97M-V is 0.73 eV from CCSD(T) for e⁻ + TiCl3(O2CH) → TiCl3⁻ + O2CH (and over 0.35 eV for the anion's vertical detachment energy, the adiabatic electron affinity and 6 more thresholds), so the main value is unsure.", "CCSD(T) is unsure, since its triples move it by 1.03 eV for e⁻ + TiCl3(O2CH) → TiCl2(O2CH)⁻ + Cl (and over 0.6 eV for the vertical electron affinity, the adiabatic electron affinity, the anion's vertical detachment energy and 7 more thresholds)."]}, "run_times": ["ωB97X-D3(BJ) relaxations of a neutral species, with its vibrations, and its single points in four functionals and with spin–orbit coupling, and its ions at that structure, its Hartree–Fock orbitals and its dipole in small fields, in PySCF (8 atoms): 801 s on 8 vCPUs (AMD EPYC).", "CCSD(T) in a quadruple-zeta basis, in PySCF, 7 runs (8 atoms): 557 to 6,438 s each on 32 vCPUs (AMD EPYC, Intel Xeon).", "search over the ions' shapes, conformers and spins, with the learned potential OrbMol-v2, 4 runs (4 to 8 atoms): 21 to 44 s each on 4 vCPUs (AMD EPYC).", "ωB97X-D3(BJ) relaxations of a cation, with its vibrations, and its single points in four functionals and with spin–orbit coupling, in PySCF (8 atoms): 1,578 s on 8 vCPUs (AMD EPYC).", "ωB97X-D3(BJ) relaxations of an anion, with its vibrations, and its single points in four functionals and with spin–orbit coupling, in PySCF (8 atoms): 2,565 s on 8 vCPUs (AMD EPYC).", "ωB97X-D3(BJ) relaxations of a cation, with its vibrations, and its single points in four functionals and with spin–orbit coupling, in PySCF, 5 runs (1 to 8 atoms): 14 to 941 s each on 4 vCPUs (AMD EPYC).", "search over shapes, conformers and spins, with the learned potential OrbMol-v2 (7 atoms): 20 s on 4 vCPUs (AMD EPYC).", "ωB97X-D3(BJ) relaxations of a neutral species, with its vibrations, and its single points in four functionals and with spin–orbit coupling, and its ions at that structure, its Hartree–Fock orbitals and its dipole in small fields, in PySCF, 4 runs (1 to 7 atoms): 20 to 2,094 s each on 4 vCPUs (AMD EPYC).", "CCSD(T) in a quadruple-zeta basis, in PySCF, 12 runs (4 to 7 atoms): 82 to 3,692 s each on 16 vCPUs (AMD EPYC, Intel Xeon).", "ωB97X-D3(BJ) relaxations of an anion, with its vibrations, and its single points in four functionals and with spin–orbit coupling, in PySCF, 4 runs (1 to 7 atoms): 13 to 2,247 s each on 4 vCPUs (AMD EPYC).", "CCSD(T) in a quadruple-zeta basis, in PySCF, 6 runs (1 to 4 atoms): 6 to 82 s each on 4 vCPUs (AMD EPYC)."]}